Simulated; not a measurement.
{"material": "amorphous Hf₀.₇Ga₀.₃O₁.₈₅ on monolayer MoS₂", "family": "amorphous insulators on monolayer channels", "design": {"channel": "MoS2", "host": "Hf", "guest": "Ga", "share": 0.3, "nitrogen": 0}, "what": "one cell of amorphous Hf₀.₇Ga₀.₃O₁.₈₅", "formula": "Ga12Hf28O74", "method": "Quenched from the melt with the learned potential PET-MAD, which also gave the vibrations, and relaxed with its cell in r²SCAN (our DFT code). The gap with vibrations is from one snapshot, so its difference from the gap at rest is noisy. A gap is at Γ. It passes over one filled level for every 20 anions, and up to as many empty ones that are spread over fewer than ten atoms. The optical permittivity is from r²SCAN in VASP.", "check_against_measurements": {"summary": "This method failed its check, against 20 barriers for holes by photoemission on MoS₂ and WS₂ of one or more layers. A change of insulator was 1.31 eV off (root mean square), where 0.5 was allowed and predicting no change gives 1.28. The values were 1.0 eV off, and the worst, one each of TiO₂ and ZnO, 2.5 eV. Three changes of channel on silica were 0.95 eV off, against 0.57. Six conduction edges by internal photoemission were from 0.4 eV too low to 1.4 eV too high. These figures are from before hydrogen was tethered to the anions in the melt. The channel's gap, which the barrier for electrons subtracts, is unchecked, as are the density, the permittivity and the bonds.", "properties": {}}, "caveats": ["By our own rule, a cell is partly crystallised if its cations' strongest Bragg peak is over half a perfect crystal's. Glassy ones have 0.15 to 0.4 of it, and some lie between.", "The hybrid's gaps of these glasses can miss those of real films by about 2 eV either way. Silica's is 9.9 eV against a measured 8.9 (Afanas'ev and Stesmans, 2000)."], "quench_ps": 14.4, "partly_crystallised": false, "density_g_cm3": 7.348, "optical_permittivity_zz": 3.684, "gap_ev": {"r2scan": 4.225, "hse06": 5.316, "dielectric_dependent_pbe0": 6.269, "dielectric_dependent_pbe0_with_vibrations": 5.921}, "cations": {"Ga": {"anions_around": 4.333, "median_bond_angstrom": 1.874}, "Hf": {"anions_around": 6.143, "median_bond_angstrom": 2.092}}, "largest_force_left_ev_angstrom": 0.03, "structure_from_learned_potential": {"lattice_angstrom": [[11.67, 0.0, 0.0], [0.0, 11.67, 0.0], [0.0, 0.0, 11.67]], "sites_fractional": [["Ga", 0.3374, 0.3902, 0.1265], ["O", 0.4782, 0.7892, 0.5211], ["O", 0.7522, 0.3808, 0.9453], ["O", 0.2988, 0.1497, 0.7036], ["O", 0.487, 0.2636, 0.7296], ["O", 0.9801, 0.4065, 0.8581], ["Ga", 0.9604, 0.3421, 0.2385], ["Ga", 0.0837, 0.7233, 0.9768], ["O", 0.3778, 0.9262, 0.726], ["Hf", 0.0884, 0.7913, 0.3901], ["O", 0.683, 0.4487, 0.7436], ["O", 0.8996, 0.031, 0.1524], ["Hf", 0.4722, 0.4745, 0.3592], ["Hf", 0.4651, 0.0856, 0.7705], ["O", 0.065, 0.8778, 0.0275], ["O", 0.1731, 0.3483, 0.8549], ["O", 0.4128, 0.2527, 0.1536], ["Hf", 0.4514, 0.9001, 0.0648], ["O", 0.0374, 0.2611, 0.6286], ["O", 0.2152, 0.3073, 0.4244], ["Hf", 0.6681, 0.771, 0.6015], ["Ga", 0.8755, 0.2379, 0.6166], ["O", 0.9518, 0.6503, 0.0049], ["O", 0.4285, 0.6541, 0.7654], ["Ga", 0.8321, 0.4031, 0.8091], ["Hf", 0.2796, 0.1465, 0.0767], ["O", 0.62, 0.1743, 0.8634], ["O", 0.7935, 0.6492, 0.6285], ["O", 0.5633, 0.8399, 0.1775], ["O", 0.6111, 0.4473, 0.4554], ["O", 0.5994, 0.4286, 0.2382], ["O", 0.0502, 0.599, 0.7236], ["O", 0.0384, 0.7418, 0.5433], ["O", 0.3578, 0.5154, 0.4879], ["Hf", 0.4486, 0.1347, 0.3088], ["Hf", 0.4486, 0.592, 0.9312], ["O", 0.469, 0.9669, 0.3733], ["O", 0.3154, 0.4641, 0.2678], ["O", 0.1448, 0.6613, 0.1207], ["Hf", 0.184, 0.4686, 0.4057], ["Hf", 0.9503, 0.598, 0.5739], ["O", 0.8779, 0.078, 0.6084], ["Hf", 0.4065, 0.9529, 0.543], ["O", 0.2881, 0.9769, 0.0353], ["O", 0.2332, 0.8832, 0.4495], ["O", 0.2792, 0.0988, 0.248], ["Hf", 0.9944, 0.0606, 0.3068], ["Ga", 0.7815, 0.1628, 0.8988], ["O", 0.193, 0.6518, 0.3485], ["O", 0.4861, 0.2908, 0.3799], ["Ga", 0.1908, 0.8915, 0.1234], ["Hf", 0.3242, 0.3035, 0.7853], ["Hf", 0.5855, 0.3508, 0.8437], ["Hf", 0.9859, 0.582, 0.1539], ["O", 0.5617, 0.337, 0.0195], ["Hf", 0.6713, 0.3061, 0.3652], ["O", 0.2392, 0.3625, 0.6482], ["O", 0.4461, 0.7676, 0.9508], ["Hf", 0.0569, 0.307, 0.9819], ["Hf", 0.7181, 0.4924, 0.5799], ["Ga", 0.4613, 0.8136, 0.7984], ["O", 0.5245, 0.0465, 0.6163], ["Hf", 0.9757, 0.0306, 0.0007], ["O", 0.2656, 0.726, 0.6181], ["O", 0.0305, 0.2072, 0.2374], ["O", 0.6694, 0.889, 0.4599], ["O", 0.9834, 0.4137, 0.0947], ["O", 0.6003, 0.5651, 0.9941], ["O", 0.1009, 0.0969, 0.4444], ["O", 0.4718, 0.0564, 0.1455], ["O", 0.3553, 0.5407, 0.0687], ["O", 0.6052, 0.8239, 0.7428], ["O", 0.9486, 0.9084, 0.4063], ["O", 0.8925, 0.4437, 0.6581], ["O", 0.8317, 0.0974, 0.3572], ["O", 0.0404, 0.8933, 0.7475], ["Hf", 0.0783, 0.4161, 0.7104], ["O", 0.5851, 0.6113, 0.5926], ["O", 0.9201, 0.1987, 0.9756], ["Hf", 0.2984, 0.6448, 0.2108], ["Hf", 0.8136, 0.9728, 0.4836], ["O", 0.1185, 0.1284, 0.0056], ["O", 0.0835, 0.4892, 0.5387], ["O", 0.4289, 0.4369, 0.8513], ["O", 0.0462, 0.4625, 0.2971], ["O", 0.3214, 0.8088, 0.1673], ["O", 0.8431, 0.5308, 0.4474], ["O", 0.1921, 0.7228, 0.8702], ["O", 0.3799, 0.1893, 0.9288], ["O", 0.5053, 0.9989, 0.9277], ["O", 0.6279, 0.1566, 0.2828], ["O", 0.9581, 0.693, 0.2952], ["Ga", 0.2252, 0.0202, 0.3741], ["Hf", 0.4087, 0.643, 0.5928], ["O", 0.3295, 0.1018, 0.4733], ["O", 0.7662, 0.3011, 0.5147], ["O", 0.8091, 0.5494, 0.1835], ["O", 0.814, 0.248, 0.7637], ["Hf", 0.5527, 0.8027, 0.3391], ["O", 0.4514, 0.6494, 0.3071], ["Hf", 0.132, 0.7526, 0.7146], ["Ga", 0.7728, 0.136, 0.2015], ["Hf", 0.1983, 0.2073, 0.5555], ["Ga", 0.8112, 0.6262, 0.3249], ["O", 0.21, 0.3145, 0.0781], ["O", 0.1153, 0.9296, 0.259], ["O", 0.7105, 0.1331, 0.0559], ["O", 0.8599, 0.016, 0.8676], ["Ga", 0.9043, 0.9613, 0.7235], ["O", 0.8024, 0.3019, 0.2374], ["O", 0.8132, 0.8728, 0.6296], ["Hf", 0.5414, 0.1641, 0.0296], ["Hf", 0.6863, 0.455, 0.0887], ["O", 0.6828, 0.6974, 0.3628]]}, "structure_after_r2scan": {"lattice_angstrom": [[11.697, 0.046, -0.192], [0.046, 11.692, -0.048], [-0.192, -0.048, 11.6]], "sites_fractional": [["Ga", 0.3336, 0.3912, 0.1281], ["O", 0.4793, 0.7914, 0.5192], ["O", 0.7503, 0.3832, 0.9452], ["O", 0.2982, 0.1489, 0.702], ["O", 0.482, 0.2651, 0.7311], ["O", 0.9789, 0.4067, 0.86], ["Ga", 0.9591, 0.3459, 0.2389], ["Ga", 0.0821, 0.7199, 0.978], ["O", 0.3842, 0.9245, 0.7242], ["Hf", 0.0897, 0.7926, 0.394], ["O", 0.6796, 0.444, 0.7406], ["O", 0.9021, 0.0289, 0.1485], ["Hf", 0.4718, 0.473, 0.3614], ["Hf", 0.4662, 0.0865, 0.77], ["O", 0.0653, 0.8755, 0.0259], ["O", 0.1683, 0.3366, 0.8555], ["O", 0.4119, 0.2549, 0.1539], ["Hf", 0.4505, 0.9005, 0.0638], ["O", 0.0362, 0.2602, 0.6258], ["O", 0.2152, 0.3099, 0.4248], ["Hf", 0.6711, 0.7724, 0.596], ["Ga", 0.8756, 0.2353, 0.616], ["O", 0.9491, 0.6505, 0.002], ["O", 0.4354, 0.653, 0.7648], ["Ga", 0.8298, 0.4022, 0.8104], ["Hf", 0.2808, 0.1453, 0.0742], ["O", 0.6189, 0.1749, 0.8624], ["O", 0.796, 0.6502, 0.6284], ["O", 0.5644, 0.8407, 0.1785], ["O", 0.6129, 0.446, 0.4561], ["O", 0.5971, 0.4325, 0.2389], ["O", 0.0543, 0.5978, 0.725], ["O", 0.0402, 0.7408, 0.5451], ["O", 0.36, 0.5152, 0.4906], ["Hf", 0.4483, 0.1358, 0.3084], ["Hf", 0.442, 0.5934, 0.9331], ["O", 0.4667, 0.9669, 0.3713], ["O", 0.3122, 0.4655, 0.2695], ["O", 0.141, 0.6599, 0.125], ["Hf", 0.1846, 0.4714, 0.4108], ["Hf", 0.9514, 0.5988, 0.574], ["O", 0.8792, 0.0758, 0.6075], ["Hf", 0.4054, 0.9532, 0.5418], ["O", 0.2864, 0.9745, 0.0331], ["O", 0.2357, 0.8881, 0.4534], ["O", 0.2787, 0.1008, 0.2463], ["Hf", 0.9939, 0.0597, 0.3044], ["Ga", 0.7799, 0.1596, 0.8944], ["O", 0.1959, 0.6547, 0.3531], ["O", 0.4885, 0.2906, 0.38], ["Ga", 0.1929, 0.8915, 0.123], ["Hf", 0.3217, 0.3029, 0.789], ["Hf", 0.5831, 0.3527, 0.8446], ["Hf", 0.9813, 0.5832, 0.1535], ["O", 0.5644, 0.3337, 0.0215], ["Hf", 0.672, 0.3081, 0.3616], ["O", 0.2359, 0.3636, 0.6515], ["O", 0.4516, 0.7688, 0.9492], ["Hf", 0.0535, 0.3045, 0.9836], ["Hf", 0.7196, 0.4952, 0.5815], ["Ga", 0.4717, 0.8131, 0.7978], ["O", 0.5239, 0.0492, 0.6171], ["Hf", 0.9759, 0.0278, 0.9982], ["O", 0.2675, 0.7262, 0.6217], ["O", 0.0244, 0.2086, 0.2398], ["O", 0.6673, 0.896, 0.4569], ["O", 0.9797, 0.4147, 0.0941], ["O", 0.5939, 0.561, 0.9951], ["O", 0.1028, 0.0977, 0.4432], ["O", 0.4658, 0.0581, 0.1433], ["O", 0.3516, 0.5412, 0.0704], ["O", 0.6119, 0.8229, 0.7396], ["O", 0.9512, 0.91, 0.4049], ["O", 0.8909, 0.4452, 0.66], ["O", 0.8314, 0.0975, 0.3531], ["O", 0.0432, 0.8899, 0.7515], ["Hf", 0.0753, 0.4131, 0.7124], ["O", 0.5866, 0.6136, 0.5906], ["O", 0.9182, 0.1963, 0.9746], ["Hf", 0.2963, 0.6447, 0.2141], ["Hf", 0.8146, 0.9731, 0.4788], ["O", 0.1169, 0.1253, 0.0074], ["O", 0.0803, 0.4865, 0.5387], ["O", 0.4249, 0.4372, 0.8545], ["O", 0.0474, 0.4659, 0.2967], ["O", 0.3235, 0.8064, 0.1664], ["O", 0.8435, 0.5288, 0.4466], ["O", 0.1954, 0.7169, 0.8779], ["O", 0.3808, 0.1876, 0.9299], ["O", 0.5077, 0.9991, 0.93], ["O", 0.6261, 0.1608, 0.2722], ["O", 0.9578, 0.6938, 0.2986], ["Ga", 0.2265, 0.0224, 0.3715], ["Hf", 0.412, 0.6463, 0.5918], ["O", 0.3314, 0.1051, 0.4718], ["O", 0.7694, 0.2979, 0.5104], ["O", 0.8065, 0.5538, 0.1838], ["O", 0.8145, 0.2471, 0.7622], ["Hf", 0.551, 0.8037, 0.3393], ["O", 0.4523, 0.649, 0.3103], ["Hf", 0.1365, 0.75, 0.7189], ["Ga", 0.7743, 0.1378, 0.199], ["Hf", 0.1985, 0.2082, 0.5539], ["Ga", 0.8108, 0.6294, 0.3275], ["O", 0.2072, 0.3128, 0.0801], ["O", 0.1186, 0.9306, 0.2586], ["O", 0.7129, 0.1289, 0.0525], ["O", 0.8584, 0.0132, 0.8632], ["Ga", 0.9073, 0.9585, 0.7215], ["O", 0.7998, 0.306, 0.2319], ["O", 0.8178, 0.871, 0.6228], ["Hf", 0.5431, 0.1628, 0.0325], ["Hf", 0.6849, 0.4531, 0.0911], ["O", 0.6855, 0.7013, 0.3748]]}, "run_times": ["r²SCAN and HSE06 on the channel in our DFT code, 2 runs (3 to 12 atoms): 8 to 30 s each on 16 vCPUs (AMD EPYC, Intel Xeon).", "melt, quench and vibrations of the glass with PET-MAD, 6 runs (114 atoms): 1,248 to 3,515 s each on 4 vCPUs (AMD EPYC, Intel Xeon).", "r²SCAN relaxation of the glass in our DFT code, 6 runs (114 atoms): 141 to 385 s each on 16 vCPUs (AMD EPYC).", "levels of the glass in our DFT code, once with HSE06 and twice with dielectric-dependent PBE0, 6 runs (114 atoms): 635 to 1,113 s each on 16 vCPUs (AMD EPYC, Intel Xeon).", "melt and quench of the film with PET-MAD, 16 runs (126 atoms): 1,435 to 2,856 s each on 4 vCPUs (AMD EPYC, Intel Xeon).", "relaxation of the sheet on the film with PET-MAD and D3, 16 runs (162 atoms): 470 to 765 s each on 4 vCPUs (AMD EPYC).", "r²SCAN+rVV10 relaxation of the stack in our DFT code, 16 runs (162 atoms): 79 to 251 s each on 16 vCPUs (AMD EPYC, Intel Xeon)."]}